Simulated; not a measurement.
{"formula": "Zr2Fe3Rh", "space_group": "P6_3/mmc", "property": "magnetocrystalline anisotropy and orbital moments", "method": {"name": "r²SCAN with spin–orbit coupling, in the projected form, by second variation, summed by tetrahedra, without the spins' canting", "program": "dft", "known_error": "On 20 ferromagnetic metals in our tests, given their measured structures and orders, it had the measured easy direction for 16 and the anisotropy constant within a factor of two for 10, but another order can reverse its sign. r²SCAN has no unique form for spins that can tilt. On 60 random magnets with small cells, in the DFT code but with smearing, older PAW data and coarser k-meshes, the spin–orbit part in its multicollinear form, which we trust less, differed from the projected form's by a median of 21%, and had the other sign for 6."}, "notes": ["The anisotropy is for 0 K, and includes the dipolar energy. We haven't tested the orbital moments against measurements.", "The remaining notes are on the crystal's structure and ground state.", "r²SCAN puts the magnetic metals Cr, Fe and Co too low in energy beside many of their compounds, so one that has been made can seem unstable, most of all where that element is among its competing phases.", "r²SCAN can give a metal moments that are too large, or that the real one lacks, and can choose the wrong order."], "structure": {"cell": {"a": 4.996, "c": 8.451}, "sites": [["Zr", "4f", "1/3", "2/3", 0.064], ["Fe", "6h", 0.8278, 0.6556, 0.25], ["Rh", "2a", 0, 0, 0]], "relaxed_in": "r²SCAN", "starting_structure": "a calculated one from the Alexandria database"}, "values": {"anisotropy_constant_MJ_per_m3": 0.38, "anisotropy_energy_meV_per_magnetic_atom": 0.073, "easy_axis": "c", "direction_is_clear_of_the_k_point_error": true, "orbital_moments_μB": {"spins along c": {"Zr": -0.006, "Fe": 0.053}, "spins along a": {"Zr": -0.005, "Fe": 0.053}}}, "ground_state": {"method": "r²SCAN", "program": "dft", "energy_above_hull_meV_per_atom": 71, "magnetic_order": "antiferromagnetic"}, "notes_on_the_results": {"notes": ["In the calculated order, spins are parallel out to 4.33 Å, and opposed in all of the Fe–Fe pairs at 4.48 Å and in none at 5.00 Å. The real crystal's pattern can be another.", "Spin–orbit coupling is added to the collinear state by second variation. In r²SCAN the spin moments within atomic spheres are Zr ±0.17, Fe ±2.59 μB.", "The easy axis is c. Spins at right angles to it, along a, cost 0.073 meV per magnetic atom more, so K = 0.385 MJ/m³, to within about 0.033 from the k-points and how they are summed.", "In meV per magnetic atom, the energy along a less that along c is made of +0.167 from spin–orbit coupling in second variation with smearing, +0.013 from removing the smearing and −0.107 from the dipolar fields between the atoms (without a sample's shape). Half the change in each element's spin–orbit energy is Zr −0.047, Fe +0.161, Rh +0.055. That splits what two elements cause together equally between them, and would add up to the first part if second order were exact.", "Orbital moments are means over a site's atoms, projected on orthogonalised (Löwdin) atomic orbitals, in second variation, and positive where parallel to the atom's spin.", "The dipolar part is summed over the spin density of the run without spin–orbit coupling. It leaves out each atom's field on itself, taking an atom to be all the points that lie nearest to it. With touching spheres as the atoms, it would be −0.106 meV per magnetic atom, in place of −0.107.", "In its projected form, r²SCAN sees the spin density only along the direction that is being tested, so a tilt of the spins away from that direction has no exchange field. Symmetry lets the spins cant when they lie along some of these directions. The projected form leaves out the energy of that canting, which can exceed the whole anisotropy, and reverse its sign.", "The finest k-mesh has 8,640 points. The directions' energies are summed on it by tetrahedra, which have no smearing but converge more slowly with the k-mesh. The density, the spin and orbital moments and the elements' shares have a Gaussian smearing of 0.1 eV. The PAW data and the cutoff, of 561 eV, are the defaults of the DFT code."]}, "run_times": {"this_property": ["r²SCAN single point (12 atoms, 320 k-points, spin-polarised): 60 s on 4 vCPUs (Intel Xeon).", "NumPy and SciPy, dipolar sum over the spin density: 8 s on 4 vCPUs (Intel Xeon).", "r²SCAN single point with force-theorem magnetic anisotropy, continued from the converged state, 2 runs (12 atoms, 320 k-points, spin-polarised): 13 min (2,560-point k-mesh for the non-self-consistent bands) and 33 min (8,640-point k-mesh for the non-self-consistent bands) on 4 vCPUs (Intel Xeon).", "Together these used 3.2 vCPU-hours."]}}